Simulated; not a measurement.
{"formula": "CsCuS4", "space_group": "P2_12_12_1", "property": "point defect", "of": {"defect": "interstitial H"}, "method": {"name": "DD-RSH-CAM supercell at one k-point, with the atoms held where r²SCAN+rVV10 left them after a search in PBEsol, and corrected for its size", "program": "VASP 6.6.1, with our DFT code for the band gap and the permittivities, and pydefect 0.10.1 for the correction"}, "notes": ["Charges from +1 to −1 were calculated, in a supercell of 48 atoms whose images lie 10.2 Å apart. There, at one mean-value k-point, away from Γ, VASP relaxed twelve defect structures with PBEsol, and then, with r²SCAN+rVV10, the best at each charge that the defect held. A relaxation stops, often at its first step in the second functional, once it is predicted to gain under 4 meV more in the first or 8 meV in the second, and that gain is counted. One that runs out of steps may have up to 50 meV left. The size correction (after Kumagai and Oba) uses a static permittivity of 5.4 to 8.6 by axis.", "Only its likeliest places were calculated, so a lower one may have been missed. Only the nearest neighbours are listed, so longer bonds may be left out.", "The remaining notes are on the crystal's structure and ground state.", "r²SCAN+rVV10 puts Cu's and Ag's filled d levels too high, so such a compound's gap is typically 0.6 to 1.1 eV too narrow, and can close."], "caution": "Some of these results are doubtful; see the notes after them.", "values": {"host_band_gap_eV": 3.66, "stable_charges": [1, 0, -1], "transition_levels": [{"charges": "+1/0", "above_valence_band_eV": 1.09, "below_conduction_band_eV": 2.57}, {"charges": "0/-1", "above_valence_band_eV": 1.72, "below_conduction_band_eV": 1.93}]}, "structure": {"cell": {"a": 5.208, "b": 8.713, "c": 13.472}, "sites": [["Cs", "4a", 0.1633, 0.0713, 0.3353], ["Cu", "4a", 0.0338, 0.1423, 0.0623], ["S", "4a", 0.0682, 0.568, 0.9239], ["S", "4a", 0.1212, 0.706, 0.5926], ["S", "4a", 0.1506, 0.3597, 0.8486], ["S", "4a", 0.1818, 0.9007, 0.0963]], "relaxed_in": "r²SCAN+rVV10", "starting_structure": "a measured one from the Crystallography Open Database"}, "ground_state": {"method": "r²SCAN+rVV10", "program": "our DFT code", "energy_above_hull_meV_per_atom": 5, "magnetic_order": "none"}, "notes_on_the_results": {"notes": ["VASP then ran DD-RSH-CAM on three of the defect's structures and on the perfect cell, with the atoms held. Those are the states that were stable in r²SCAN or might become so, and the hybrid hasn't tested any other charge. The valence-band top is the perfect cell's highest level, moved by r²SCAN's step from its k-point to the true top, and the gap of 3.7 eV is DD-RSH-CAM's by our DFT code. DD-RSH-CAM's share of exact exchange falls from 100% at short range to 20% at long range, which is the inverse of the crystal's electronic permittivity, and is half way between at 0.4 Å. In our tests DD-RSH-CAM gives Cu₂O its measured gap, but makes those of CuCl, CuBr and CuI 0.5 to 0.8 eV too wide.", "As the Fermi level rises through the gap, the defect's charge goes from +1 to 0, then −1. (+1/0) lies 1.09 eV above the valence-band top and 2.57 eV below the conduction-band bottom. (0/−1) lies 1.72 eV above the valence-band top and 1.93 eV below the conduction-band bottom.", "Counting from the valence-band top, the study from r²SCAN+rVV10's energies, in HSE06's gap of 2.8 eV, has (+1/0) at 0.61 eV; (0/−1) at 1.23 eV. That puts (+1/0) 2.24 eV and (0/−1) 1.62 eV below HSE06's conduction-band bottom.", "At a charge of +1, it has 1 S at 1.35 Å. At a charge of 0, with one unpaired electron and 80% of the atoms' spin on one Cu, it has 1 S at 1.41 Å. At a charge of −1, it has 1 S at 1.40 Å.", "At a charge of 0, DD-RSH-CAM leaves a force of 1.1 eV/Å, net of any in the perfect cell, on an atom, so that state might gain up to some tenths of an eV by relaxing."], "on_the_method": {"known_error": "This sort of defect wasn't checked systematically, but donors' levels deeper than 0.1 eV were 0.4 eV from measured ones on average, and anion vacancies' 0.2 eV."}}, "run_times": {"this_property": ["Our DFT code, r²SCAN DFPT permittivity and Born charges with their ground state (24 atoms, 30 k-points, further k-points of its own for the field's response): 71 s on 16 vCPUs (AMD EPYC).", "Our DFT code, RPA@r²SCAN dielectric matrix at one q-point with its ground state (24 atoms, 2 k-points, 2,550 empty bands, 100 eV screening cutoff): 5.3 min on 16 vCPUs (Intel Xeon).", "Our DFT code, DD-RSH-CAM single point (24 atoms, 20 k-points): 3.0 min on 32 vCPUs (Intel Xeon).", "Our DFT code, DD-RSH-CAM's screened stand-in single point with band energies (24 atoms, 20 k-points, bands at 3 k-points): 4.6 min on 32 vCPUs (Intel Xeon).", "Our DFT code, r²SCAN single point (24 atoms, 16 k-points): 16 s on 4 vCPUs (AMD EPYC).", "Our DFT code, r²SCAN single point (24 atoms, 60 k-points): 18 s on 16 vCPUs (AMD EPYC).", "Our DFT code, r²SCAN single point with band energies, 3 runs (24 atoms, 16 k-points): from 12 s (bands at 19 k-points) to 35 s (bands at 48 k-points) on 16 vCPUs (AMD EPYC), summing to 64 s.", "Our DFT code, HSE06 single point with band energies (24 atoms, 20 k-points, bands at 3 k-points): 5.0 min on 32 vCPUs (Intel Xeon).", "Our DFT code, r²SCAN single point with band energies (24 atoms, 54 k-points, bands at 4 k-points): 11 s on 16 vCPUs (AMD EPYC).", "Our DFT code, r²SCAN DFPT Γ-point phonons, permittivity and Born charges with their ground state (24 atoms, 30 k-points, further k-points of its own for the field's response): 2.4 min on 16 vCPUs (AMD EPYC).", "pydefect, finite-size charge corrections, 14 runs: 2 to 4 s each on 4 vCPUs (AMD EPYC), summing to 35 s.", "Its runs, timed or not, include those on the perfect crystal, and the semilocal search for the defect's structures."]}}